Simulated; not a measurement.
{"material": "amorphous Hf₀.₆Ca₀.₄O₁.₃₇N₀.₁₅ on 4H-SiC", "family": "amorphous insulators on GaN and silicon carbide", "design": {"channel": "4H-SiC", "host": "Hf", "guest": "Ca", "share": 0.4, "nitrogen": 0.1}, "what": "one periodic stack of amorphous Hf₀.₆Ca₀.₄O₁.₃₇N₀.₁₅ and 4H-SiC(0001), with two interfaces", "formula": "Ca16Hf24C120H24N8O64Si120", "method": "Quenched from the melt with the learned potential PET-MAD, and partly relaxed in r²SCAN with the channel's inner planes held. The barriers use this stack's line-up, HSE06 edges for the channel, and dielectric-dependent PBE0 edges for the vibrating glass. The channel is two mirrored halves, whose backs are capped with hydrogen and face each other across a gap.", "check_against_measurements": {"summary": "Barriers for holes were compared with 18 photoemission values from three groups, mostly of simple oxides on GaN. A change of insulator within one group's values was 0.63 eV off, against 1.03 eV for predicting no change, but among the metal oxides alone it was hardly better than predicting no change. Barriers for electrons failed the same check (1.6 eV off, no better than no change), and oxynitrides, the interface's own dipole and the other properties are unchecked.", "properties": {"barrier for holes": {"bar": "missed, with an error in a change of 0.63 eV, where 0.5 was allowed and predicting no change gives 1.03", "least_change_taken_as_resolved": "0.65 eV"}}, "failed": {"barrier for electrons": "an error in a change of 1.63 eV, against a bar of 0.50 and 1.60 for predicting no change"}}, "known_limit": "Against 12 measured cases on GaN and SiC, ten of this method's conduction edges were within about 0.8 eV, as often high as low. MgO's was about 3 eV too low, and that of an oxide of Al and Ti 1.5 eV too high. So a change in the barrier for electrons between insulators was no better than predicting none.", "caveats": ["By our own rule, a cell is partly crystallised if its cations' strongest Bragg peak is over half a perfect crystal's. Glassy ones have 0.15 to 0.4 of it, and some lie between.", "The hybrid's gaps of these glasses can miss those of real films by about 2 eV either way. Silica's is 9.9 eV against a measured 8.9 (Afanas'ev and Stesmans, 2000), and MgO's barriers on GaN are 2.3 eV for holes and 0.1 for electrons, against a measured 1.2 and 2.8 (Supardan and colleagues, 2019)."], "against_photoemission": "This very pair wasn't compared. In the check's HfO₂ on 4H-SiC, the insulator's conduction edge over the channel's valence edge is 0.23 eV above one group's measured value, and the barrier for holes is 0.57 eV above one group's measured value. Nitrogen moves the valence edge, and this design may miss by another amount.", "quench_ps": 13.8, "partly_crystallised": false, "strongest_bragg_peak_of_the_cations": 0.314, "barriers_ev": {"electrons": 0.638, "holes": 1.46}, "r2scan_gap_at_one_k_point_ev": 0.941, "largest_force_left_ev_angstrom": 0.098, "structure_from_learned_potential": {"lattice_angstrom": [[9.228, 5.328, 0.0], [-9.228, 5.328, 0.0], [0.0, 0.0, 46.13]], "sites_fractional": [["Si", 0.9997, 0.5029, 0.5854], ["Si", 0.1636, 0.8387, 0.5956], ["Si", 0.9952, 0.0028, 0.5939], ["Si", 0.168, 0.3437, 0.5915], ["Si", 0.3396, 0.6701, 0.5956], ["Si", 0.3269, 0.1738, 0.5973], ["Si", 0.5023, 0.5035, 0.5935], ["Si", 0.6658, 0.837, 0.5935], ["Si", 0.4969, 0.0015, 0.5956], ["Si", 0.6568, 0.3285, 0.5935], ["Si", 0.8344, 0.6636, 0.5954], ["Si", 0.8326, 0.1746, 0.5948], ["C", 0.1693, 0.6711, 0.5818], ["C", 0.3307, 0.0058, 0.5823], ["C", 0.1625, 0.1704, 0.5809], ["C", 0.3368, 0.5057, 0.5798], ["C", 0.4986, 0.8361, 0.5803], ["C", 0.4949, 0.3338, 0.5804], ["C", 0.6698, 0.6696, 0.5808], ["C", 0.8317, 0.0057, 0.5809], ["C", 0.6638, 0.167, 0.5806], ["C", 0.8285, 0.4962, 0.5799], ["C", 0.9968, 0.8353, 0.5811], ["C", 0.9987, 0.3359, 0.5786], ["Si", 0.1685, 0.6685, 0.5392], ["Si", 0.333, 0.0019, 0.5407], ["Si", 0.1665, 0.1668, 0.5397], ["Si", 0.3348, 0.5015, 0.5392], ["Si", 0.4997, 0.8338, 0.5397], ["Si", 0.4983, 0.3324, 0.5396], ["Si", 0.6675, 0.6675, 0.5398], ["Si", 0.8327, 0.0008, 0.5397], ["Si", 0.6655, 0.1659, 0.5398], ["Si", 0.8316, 0.499, 0.5385], ["Si", 0.9993, 0.8342, 0.54], ["Si", 0.9992, 0.3326, 0.538], ["C", 0.1667, 0.5, 0.526], ["C", 0.3333, 0.8333, 0.526], ["C", 0.1667, 1.0, 0.526], ["C", 0.3333, 0.3333, 0.526], ["C", 0.5, 0.6667, 0.526], ["C", 0.5, 0.1667, 0.526], ["C", 0.6667, 0.5, 0.526], ["C", 0.8333, 0.8333, 0.526], ["C", 0.6667, 1.0, 0.526], ["C", 0.8333, 0.3333, 0.526], ["C", 0.0, 0.6667, 0.526], ["C", 0.0, 0.1667, 0.526], ["Si", 0.1667, 0.5, 0.4849], ["Si", 0.3333, 0.8333, 0.4849], ["Si", 0.1667, 1.0, 0.4849], ["Si", 0.3333, 0.3333, 0.4849], ["Si", 0.5, 0.6667, 0.4849], ["Si", 0.5, 0.1667, 0.4849], ["Si", 0.6667, 0.5, 0.4849], ["Si", 0.8333, 0.8333, 0.4849], ["Si", 0.6667, 1.0, 0.4849], ["Si", 0.8333, 0.3333, 0.4849], ["Si", 0.0, 0.6667, 0.4849], ["Si", 0.0, 0.1667, 0.4849], ["C", 0.1667, 0.6667, 0.4712], ["C", 0.3333, 0.0, 0.4712], ["C", 0.1667, 0.1667, 0.4712], ["C", 0.3333, 0.5, 0.4712], ["C", 0.5, 0.8333, 0.4712], ["C", 0.5, 0.3333, 0.4712], ["C", 0.6667, 0.6667, 0.4712], ["C", 0.8333, 0.0, 0.4712], ["C", 0.6667, 0.1667, 0.4712], ["C", 0.8333, 0.5, 0.4712], ["C", 0.0, 0.8333, 0.4712], ["C", 0.0, 0.3333, 0.4712], ["Si", 0.1667, 0.6667, 0.4303], ["Si", 0.3333, 0.0, 0.4303], ["Si", 0.1667, 0.1667, 0.4303], ["Si", 0.3333, 0.5, 0.4303], ["Si", 0.5, 0.8333, 0.4303], ["Si", 0.5, 0.3333, 0.4303], ["Si", 0.6667, 0.6667, 0.4303], ["Si", 0.8333, 0.0, 0.4303], ["Si", 0.6667, 0.1667, 0.4303], ["Si", 0.8333, 0.5, 0.4303], ["Si", 0.0, 0.8333, 0.4303], ["Si", 0.0, 0.3333, 0.4303], ["C", 1.0, 0.5, 0.4168], ["C", 0.1667, 0.8333, 0.4168], ["C", 0.0, 0.0, 0.4168], ["C", 0.1667, 0.3333, 0.4168], ["C", 0.3333, 0.6667, 0.4168], ["C", 0.3333, 0.1667, 0.4168], ["C", 0.5, 0.5, 0.4168], ["C", 0.6667, 0.8333, 0.4168], ["C", 0.5, 1.0, 0.4168], ["C", 0.6667, 0.3333, 0.4168], ["C", 0.8333, 0.6667, 0.4168], ["C", 0.8333, 0.1667, 0.4168], ["Si", 1.0, 0.5, 0.3757], ["Si", 0.1667, 0.8333, 0.3757], ["Si", 0.0, 0.0, 0.3757], ["Si", 0.1667, 0.3333, 0.3757], ["Si", 0.3333, 0.6667, 0.3757], ["Si", 0.3333, 0.1667, 0.3757], ["Si", 0.5, 0.5, 0.3757], ["Si", 0.6667, 0.8333, 0.3757], ["Si", 0.5, 1.0, 0.3757], ["Si", 0.6667, 0.3333, 0.3757], ["Si", 0.8333, 0.6667, 0.3757], ["Si", 0.8333, 0.1667, 0.3757], ["C", 0.1667, 0.6667, 0.3621], ["C", 0.3333, 0.0, 0.3621], ["C", 0.1667, 0.1667, 0.3621], ["C", 0.3333, 0.5, 0.3621], ["C", 0.5, 0.8333, 0.3621], ["C", 0.5, 0.3333, 0.3621], ["C", 0.6667, 0.6667, 0.3621], ["C", 0.8333, 0.0, 0.3621], ["C", 0.6667, 0.1667, 0.3621], ["C", 0.8333, 0.5, 0.3621], ["C", 0.0, 0.8333, 0.3621], ["C", 0.0, 0.3333, 0.3621], ["H", 0.1667, 0.6667, 0.3389], ["H", 0.3333, 0.0, 0.3389], ["H", 0.1667, 0.1667, 0.3389], ["H", 0.3333, 0.5, 0.3389], ["H", 0.5, 0.8333, 0.3389], ["H", 0.5, 0.3333, 0.3389], ["H", 0.6667, 0.6667, 0.3389], ["H", 0.8333, 0.0, 0.3389], ["H", 0.6667, 0.1667, 0.3389], ["H", 0.8333, 0.5, 0.3389], ["H", 0.0, 0.8333, 0.3389], ["H", 0.0, 0.3333, 0.3389], ["Si", 0.0033, 0.5029, 0.9986], ["Si", 0.1682, 0.8356, 0.0033], ["Si", 0.9969, 0.9994, 0.9995], ["Si", 0.1719, 0.3363, 0.9994], ["Si", 0.3355, 0.6686, 0.0021], ["Si", 0.3349, 0.1629, 0.0006], ["Si", 0.5006, 0.503, 0.9998], ["Si", 0.6608, 0.8287, 0.0002], ["Si", 0.5037, 0.0013, 0.0003], ["Si", 0.6709, 0.3354, 0.9964], ["Si", 0.8332, 0.6699, 0.9997], ["Si", 0.8353, 0.1671, 0.9971], ["C", 0.1666, 0.6657, 0.0143], ["C", 0.3373, 0.0011, 0.0149], ["C", 0.1676, 0.1666, 0.013], ["C", 0.3352, 0.5014, 0.0144], ["C", 0.5002, 0.8347, 0.0147], ["C", 0.503, 0.3346, 0.0118], ["C", 0.6668, 0.6662, 0.0139], ["C", 0.8299, 0.9991, 0.0127], ["C", 0.6708, 0.1708, 0.0122], ["C", 0.8353, 0.5014, 0.0118], ["C", 0.9989, 0.8343, 0.0141], ["C", 0.0022, 0.3349, 0.0117], ["Si", 0.166, 0.6656, 0.055], ["Si", 0.3345, 0.0007, 0.0552], ["Si", 0.1667, 0.1666, 0.0543], ["Si", 0.3336, 0.4999, 0.0549], ["Si", 0.5004, 0.8339, 0.0551], ["Si", 0.5011, 0.3337, 0.0538], ["Si", 0.6667, 0.6666, 0.0547], ["Si", 0.8325, 0.0001, 0.054], ["Si", 0.6679, 0.168, 0.0537], ["Si", 0.8334, 0.4997, 0.0538], ["Si", 0.9991, 0.8335, 0.0548], ["Si", 0.0, 0.3335, 0.0537], ["C", 0.1667, 0.5, 0.0681], ["C", 0.3333, 0.8333, 0.0681], ["C", 0.1667, 1.0, 0.0681], ["C", 0.3333, 0.3333, 0.0681], ["C", 0.5, 0.6667, 0.0681], ["C", 0.5, 0.1667, 0.0681], ["C", 0.6667, 0.5, 0.0681], ["C", 0.8333, 0.8333, 0.0681], ["C", 0.6667, 1.0, 0.0681], ["C", 0.8333, 0.3333, 0.0681], ["C", 0.0, 0.6667, 0.0681], ["C", 0.0, 0.1667, 0.0681], ["Si", 0.1667, 0.5, 0.1092], ["Si", 0.3333, 0.8333, 0.1092], ["Si", 0.1667, 1.0, 0.1092], ["Si", 0.3333, 0.3333, 0.1092], ["Si", 0.5, 0.6667, 0.1092], ["Si", 0.5, 0.1667, 0.1092], ["Si", 0.6667, 0.5, 0.1092], ["Si", 0.8333, 0.8333, 0.1092], ["Si", 0.6667, 1.0, 0.1092], ["Si", 0.8333, 0.3333, 0.1092], ["Si", 0.0, 0.6667, 0.1092], ["Si", 0.0, 0.1667, 0.1092], ["C", 0.1667, 0.6667, 0.1228], ["C", 0.3333, 0.0, 0.1228], ["C", 0.1667, 0.1667, 0.1228], ["C", 0.3333, 0.5, 0.1228], ["C", 0.5, 0.8333, 0.1228], ["C", 0.5, 0.3333, 0.1228], ["C", 0.6667, 0.6667, 0.1228], ["C", 0.8333, 0.0, 0.1228], ["C", 0.6667, 0.1667, 0.1228], ["C", 0.8333, 0.5, 0.1228], ["C", 0.0, 0.8333, 0.1228], ["C", 0.0, 0.3333, 0.1228], ["Si", 0.1667, 0.6667, 0.1638], ["Si", 0.3333, 0.0, 0.1638], ["Si", 0.1667, 0.1667, 0.1638], ["Si", 0.3333, 0.5, 0.1638], ["Si", 0.5, 0.8333, 0.1638], ["Si", 0.5, 0.3333, 0.1638], ["Si", 0.6667, 0.6667, 0.1638], ["Si", 0.8333, 0.0, 0.1638], ["Si", 0.6667, 0.1667, 0.1638], ["Si", 0.8333, 0.5, 0.1638], ["Si", 0.0, 0.8333, 0.1638], ["Si", 0.0, 0.3333, 0.1638], ["C", 1.0, 0.5, 0.1773], ["C", 0.1667, 0.8333, 0.1773], ["C", 0.0, 0.0, 0.1773], ["C", 0.1667, 0.3333, 0.1773], ["C", 0.3333, 0.6667, 0.1773], ["C", 0.3333, 0.1667, 0.1773], ["C", 0.5, 0.5, 0.1773], ["C", 0.6667, 0.8333, 0.1773], ["C", 0.5, 1.0, 0.1773], ["C", 0.6667, 0.3333, 0.1773], ["C", 0.8333, 0.6667, 0.1773], ["C", 0.8333, 0.1667, 0.1773], ["Si", 1.0, 0.5, 0.2183], ["Si", 0.1667, 0.8333, 0.2183], ["Si", 0.0, 0.0, 0.2183], ["Si", 0.1667, 0.3333, 0.2183], ["Si", 0.3333, 0.6667, 0.2183], ["Si", 0.3333, 0.1667, 0.2183], ["Si", 0.5, 0.5, 0.2183], ["Si", 0.6667, 0.8333, 0.2183], ["Si", 0.5, 1.0, 0.2183], ["Si", 0.6667, 0.3333, 0.2183], ["Si", 0.8333, 0.6667, 0.2183], ["Si", 0.8333, 0.1667, 0.2183], ["C", 0.1667, 0.6667, 0.232], ["C", 0.3333, 0.0, 0.232], ["C", 0.1667, 0.1667, 0.232], ["C", 0.3333, 0.5, 0.232], ["C", 0.5, 0.8333, 0.232], ["C", 0.5, 0.3333, 0.232], ["C", 0.6667, 0.6667, 0.232], ["C", 0.8333, 0.0, 0.232], ["C", 0.6667, 0.1667, 0.232], ["C", 0.8333, 0.5, 0.232], ["C", 0.0, 0.8333, 0.232], ["C", 0.0, 0.3333, 0.232], ["H", 0.1667, 0.6667, 0.2552], ["H", 0.3333, 0.0, 0.2552], ["H", 0.1667, 0.1667, 0.2552], ["H", 0.3333, 0.5, 0.2552], ["H", 0.5, 0.8333, 0.2552], ["H", 0.5, 0.3333, 0.2552], ["H", 0.6667, 0.6667, 0.2552], ["H", 0.8333, 0.0, 0.2552], ["H", 0.6667, 0.1667, 0.2552], ["H", 0.8333, 0.5, 0.2552], ["H", 0.0, 0.8333, 0.2552], ["H", 0.0, 0.3333, 0.2552], ["O", 0.6229, 0.7025, 0.7347], ["N", 0.4485, 0.2396, 0.9087], ["Ca", 0.2811, 0.0489, 0.7207], ["Ca", 0.2875, 0.4509, 0.717], ["O", 0.7563, 0.1989, 0.693], ["Ca", 0.3239, 0.8014, 0.8764], ["O", 0.4899, 0.5084, 0.9641], ["Hf", 0.9536, 0.3132, 0.7138], ["O", 0.3391, 0.2886, 0.79], ["O", 0.6101, 0.0846, 0.8963], ["O", 0.9624, 0.4287, 0.7973], ["Hf", 0.8016, 0.8319, 0.7607], ["N", 0.0006, 0.4992, 0.6957], ["O", 0.8465, 0.202, 0.6295], ["O", 0.4576, 0.1867, 0.6882], ["O", 0.8441, 0.1667, 0.9617], ["O", 0.9949, 0.0138, 0.6305], ["O", 0.4958, 0.8073, 0.6839], ["O", 0.5114, 0.0035, 0.9652], ["Hf", 0.1375, 0.1613, 0.7661], ["O", 0.6373, 0.8417, 0.7842], ["N", 0.1722, 0.1876, 0.9157], ["O", 0.1907, 0.3448, 0.964], ["O", 0.2378, 0.679, 0.7328], ["O", 0.371, 0.597, 0.7673], ["Ca", 0.6814, 0.0271, 0.6584], ["O", 0.8805, 0.0772, 0.892], ["Ca", 0.4326, 0.1313, 0.7869], ["Ca", 0.5082, 0.4953, 0.7692], ["Hf", 0.9686, 0.7176, 0.8741], ["O", 0.9863, 0.9916, 0.9646], ["O", 0.7516, 0.6299, 0.7812], ["O", 0.8486, 0.6367, 0.6293], ["Ca", 0.3165, 0.8354, 0.6603], ["O", 0.888, 0.7342, 0.7258], ["O", 0.8118, 0.3128, 0.7454], ["O", 0.5012, 0.8511, 0.8443], ["Hf", 0.1319, 0.2051, 0.6497], ["Hf", 0.2956, 0.3647, 0.8254], ["O", 0.603, 0.8209, 0.9064], ["O", 0.0154, 0.6343, 0.7639], ["Hf", 0.6951, 0.6014, 0.7077], ["Hf", 0.5524, 0.4205, 0.8854], ["O", 0.0866, 0.2604, 0.6878], ["Ca", 0.8001, 0.9631, 0.9368], ["Ca", 0.1242, 0.9588, 0.9349], ["O", 0.2954, 0.642, 0.9119], ["N", 0.416, 0.3148, 0.8519], ["Ca", 0.8583, 0.424, 0.6536], ["Hf", 0.965, 0.0473, 0.8414], ["Ca", 0.0231, 0.2718, 0.9286], ["Hf", 0.8426, 0.5438, 0.9357], ["Hf", 0.1632, 0.5598, 0.7742], ["Hf", 0.6874, 0.9779, 0.873], ["Hf", 0.736, 0.7071, 0.8226], ["Hf", 0.5325, 0.6803, 0.6577], ["Ca", 0.0241, 0.4344, 0.8426], ["O", 0.0684, 0.1969, 0.8055], ["Hf", 0.6274, 0.2515, 0.7172], ["N", 0.3143, 0.2021, 0.6347], ["Ca", 0.9713, 0.82, 0.6588], ["O", 0.1566, 0.3639, 0.6263], ["O", 0.6335, 0.8035, 0.9652], ["O", 0.6974, 0.4367, 0.6841], ["O", 0.4925, 0.0779, 0.7408], ["O", 0.1372, 0.2497, 0.8571], ["O", 0.1747, 0.8395, 0.9684], ["O", 0.1036, 0.6663, 0.856], ["O", 0.3362, 0.6722, 0.9663], ["O", 0.0129, 0.5208, 0.9613], ["O", 0.096, 0.3701, 0.7489], ["Ca", 0.4768, 0.8165, 0.7372], ["O", 0.2734, 0.2509, 0.7333], ["O", 0.4975, 0.9978, 0.6305], ["O", 0.4512, 0.4969, 0.9098], ["O", 0.3572, 0.672, 0.6309], ["O", 0.6613, 0.284, 0.7959], ["O", 0.6834, 0.3453, 0.9599], ["O", 0.4721, 0.4929, 0.6844], ["O", 0.9068, 0.8916, 0.8032], ["O", 0.2918, 0.776, 0.7933], ["O", 0.7741, 0.8489, 0.854], ["O", 0.182, 0.0015, 0.7692], ["Hf", 0.4436, 0.7302, 0.8085], ["O", 0.6427, 0.4262, 0.7404], ["Hf", 0.5051, 0.3423, 0.6584], ["Hf", 0.3453, 0.313, 0.9394], ["N", 0.0324, 0.704, 0.916], ["O", 0.1526, 0.848, 0.6929], ["O", 0.8253, 0.6707, 0.9639], ["O", 0.9223, 0.0421, 0.7506], ["O", 0.6423, 0.3267, 0.6289], ["Hf", 0.4777, 0.6682, 0.9341], ["Ca", 0.8314, 0.1781, 0.7897], ["Ca", 0.0845, 0.8062, 0.8029], ["O", 0.8583, 0.6321, 0.8345], ["O", 0.6638, 0.8385, 0.6288], ["O", 0.3387, 0.1523, 0.9646], ["O", 0.5126, 0.5788, 0.8188], ["N", 0.0876, 0.951, 0.8627], ["N", 0.7681, 0.5356, 0.8943], ["Hf", 0.1941, 0.7095, 0.9395], ["O", 0.51, 0.5094, 0.629], ["Hf", 0.0598, 0.6781, 0.7196], ["O", 0.7309, 0.7351, 0.6748], ["Hf", 0.5018, 0.0991, 0.9287], ["Hf", 0.2453, 0.1577, 0.8783], ["Hf", 0.801, 0.4555, 0.7756], ["O", 0.2416, 0.5268, 0.8188], ["O", 0.32, 0.9199, 0.9179], ["O", 0.8131, 0.1104, 0.8373], ["O", 0.1542, 0.8315, 0.6302]]}, "structure_after_r2scan": {"lattice_angstrom": [[9.228, 5.328, 0.0], [-9.228, 5.328, 0.0], [0.0, 0.0, 46.13]], "sites_fractional": [["Si", 0.0006, 0.5017, 0.5851], ["Si", 0.165, 0.8359, 0.5957], ["Si", 0.9954, 0.9989, 0.5941], ["Si", 0.1682, 0.3417, 0.5919], ["Si", 0.3408, 0.6672, 0.5958], ["Si", 0.3285, 0.1707, 0.5974], ["Si", 0.5031, 0.5005, 0.5935], ["Si", 0.6665, 0.8334, 0.5936], ["Si", 0.4988, 0.9993, 0.5957], ["Si", 0.659, 0.3268, 0.5934], ["Si", 0.8353, 0.6616, 0.5954], ["Si", 0.8327, 0.1707, 0.5946], ["C", 0.1705, 0.6691, 0.5817], ["C", 0.3321, 0.0032, 0.5824], ["C", 0.1629, 0.1682, 0.5812], ["C", 0.3371, 0.5026, 0.58], ["C", 0.4998, 0.8339, 0.5804], ["C", 0.4964, 0.3317, 0.5804], ["C", 0.6701, 0.6671, 0.5807], ["C", 0.8323, 0.0024, 0.5809], ["C", 0.6649, 0.165, 0.5805], ["C", 0.8296, 0.4948, 0.5797], ["C", 0.9983, 0.8332, 0.5811], ["C", 0.9992, 0.3344, 0.5789], ["Si", 0.1687, 0.6681, 0.5392], ["Si", 0.3332, 0.0016, 0.5408], ["Si", 0.1666, 0.1665, 0.5399], ["Si", 0.335, 0.501, 0.5394], ["Si", 0.4999, 0.8333, 0.5399], ["Si", 0.4984, 0.3318, 0.5397], ["Si", 0.6677, 0.6671, 0.5399], ["Si", 0.8326, 0.0001, 0.5398], ["Si", 0.6656, 0.1654, 0.5398], ["Si", 0.8316, 0.4986, 0.5384], ["Si", 0.9995, 0.834, 0.5401], ["Si", 0.9992, 0.3325, 0.538], ["C", 0.1667, 0.5, 0.526], ["C", 0.3333, 0.8333, 0.526], ["C", 0.1667, 1.0, 0.526], ["C", 0.3333, 0.3333, 0.526], ["C", 0.5, 0.6667, 0.526], ["C", 0.5, 0.1667, 0.526], ["C", 0.6667, 0.5, 0.526], ["C", 0.8333, 0.8333, 0.526], ["C", 0.6667, 1.0, 0.526], ["C", 0.8333, 0.3333, 0.526], ["C", 0.0, 0.6667, 0.526], ["C", 0.0, 0.1667, 0.526], ["Si", 0.1667, 0.5, 0.4849], ["Si", 0.3333, 0.8333, 0.4849], ["Si", 0.1667, 1.0, 0.4849], ["Si", 0.3333, 0.3333, 0.4849], ["Si", 0.5, 0.6667, 0.4849], ["Si", 0.5, 0.1667, 0.4849], ["Si", 0.6667, 0.5, 0.4849], ["Si", 0.8333, 0.8333, 0.4849], ["Si", 0.6667, 1.0, 0.4849], ["Si", 0.8333, 0.3333, 0.4849], ["Si", 0.0, 0.6667, 0.4849], ["Si", 0.0, 0.1667, 0.4849], ["C", 0.1667, 0.6667, 0.4712], ["C", 0.3333, 0.0, 0.4712], ["C", 0.1667, 0.1667, 0.4712], ["C", 0.3333, 0.5, 0.4712], ["C", 0.5, 0.8333, 0.4712], ["C", 0.5, 0.3333, 0.4712], ["C", 0.6667, 0.6667, 0.4712], ["C", 0.8333, 0.0, 0.4712], ["C", 0.6667, 0.1667, 0.4712], ["C", 0.8333, 0.5, 0.4712], ["C", 0.0, 0.8333, 0.4712], ["C", 0.0, 0.3333, 0.4712], ["Si", 0.1667, 0.6667, 0.4303], ["Si", 0.3333, 0.0, 0.4303], ["Si", 0.1667, 0.1667, 0.4303], ["Si", 0.3333, 0.5, 0.4303], ["Si", 0.5, 0.8333, 0.4303], ["Si", 0.5, 0.3333, 0.4303], ["Si", 0.6667, 0.6667, 0.4303], ["Si", 0.8333, 0.0, 0.4303], ["Si", 0.6667, 0.1667, 0.4303], ["Si", 0.8333, 0.5, 0.4303], ["Si", 0.0, 0.8333, 0.4303], ["Si", 0.0, 0.3333, 0.4303], ["C", 1.0, 0.5, 0.4168], ["C", 0.1667, 0.8333, 0.4168], ["C", 0.0, 0.0, 0.4168], ["C", 0.1667, 0.3333, 0.4168], ["C", 0.3333, 0.6667, 0.4168], ["C", 0.3333, 0.1667, 0.4168], ["C", 0.5, 0.5, 0.4168], ["C", 0.6667, 0.8333, 0.4168], ["C", 0.5, 1.0, 0.4168], ["C", 0.6667, 0.3333, 0.4168], ["C", 0.8333, 0.6667, 0.4168], ["C", 0.8333, 0.1667, 0.4168], ["Si", 1.0, 0.5, 0.3757], ["Si", 0.1667, 0.8333, 0.3757], ["Si", 0.0, 0.0, 0.3757], ["Si", 0.1667, 0.3333, 0.3757], ["Si", 0.3333, 0.6667, 0.3757], ["Si", 0.3333, 0.1667, 0.3757], ["Si", 0.5, 0.5, 0.3757], ["Si", 0.6667, 0.8333, 0.3757], ["Si", 0.5, 1.0, 0.3757], ["Si", 0.6667, 0.3333, 0.3757], ["Si", 0.8333, 0.6667, 0.3757], ["Si", 0.8333, 0.1667, 0.3757], ["C", 0.1667, 0.6667, 0.3621], ["C", 0.3333, 0.0, 0.3621], ["C", 0.1667, 0.1667, 0.3621], ["C", 0.3333, 0.5, 0.3621], ["C", 0.5, 0.8333, 0.3621], ["C", 0.5, 0.3333, 0.3621], ["C", 0.6667, 0.6667, 0.3621], ["C", 0.8333, 0.0, 0.3621], ["C", 0.6667, 0.1667, 0.3621], ["C", 0.8333, 0.5, 0.3621], ["C", 0.0, 0.8333, 0.3621], ["C", 0.0, 0.3333, 0.3621], ["H", 0.1667, 0.6667, 0.3389], ["H", 0.3333, 0.0, 0.3389], ["H", 0.1667, 0.1667, 0.3389], ["H", 0.3333, 0.5, 0.3389], ["H", 0.5, 0.8333, 0.3389], ["H", 0.5, 0.3333, 0.3389], ["H", 0.6667, 0.6667, 0.3389], ["H", 0.8333, 0.0, 0.3389], ["H", 0.6667, 0.1667, 0.3389], ["H", 0.8333, 0.5, 0.3389], ["H", 0.0, 0.8333, 0.3389], ["H", 0.0, 0.3333, 0.3389], ["Si", 0.0023, 0.5008, 0.9989], ["Si", 0.1683, 0.8336, 0.0031], ["Si", 0.997, 0.9987, 0.0002], ["Si", 0.1712, 0.3337, 0.9996], ["Si", 0.3345, 0.6666, 0.002], ["Si", 0.3328, 0.161, 0.0009], ["Si", 0.499, 0.5002, 0.0001], ["Si", 0.6591, 0.8263, 0.0009], ["Si", 0.5025, 0.0003, 0.9999], ["Si", 0.6699, 0.3342, 0.9974], ["Si", 0.8326, 0.6686, 0.9999], ["Si", 0.834, 0.166, 0.9979], ["C", 0.166, 0.664, 0.0143], ["C", 0.3363, 0.9994, 0.0148], ["C", 0.1668, 0.1653, 0.0136], ["C", 0.3342, 0.4999, 0.0144], ["C", 0.4988, 0.8337, 0.0146], ["C", 0.5013, 0.3326, 0.0122], ["C", 0.6659, 0.6642, 0.014], ["C", 0.8289, 0.9973, 0.013], ["C", 0.669, 0.1687, 0.0124], ["C", 0.8351, 0.5008, 0.0123], ["C", 0.9993, 0.8331, 0.0141], ["C", 0.002, 0.3336, 0.012], ["Si", 0.166, 0.6653, 0.0549], ["Si", 0.3344, 0.0003, 0.0551], ["Si", 0.1665, 0.1664, 0.0544], ["Si", 0.3334, 0.4997, 0.0548], ["Si", 0.4999, 0.8339, 0.0549], ["Si", 0.5007, 0.3333, 0.0539], ["Si", 0.6665, 0.666, 0.0547], ["Si", 0.832, 0.9995, 0.0541], ["Si", 0.6673, 0.1673, 0.0537], ["Si", 0.8336, 0.4998, 0.0539], ["Si", 0.9993, 0.8332, 0.0547], ["Si", 0.0002, 0.3334, 0.0538], ["C", 0.1667, 0.5, 0.0681], ["C", 0.3333, 0.8333, 0.0681], ["C", 0.1667, 1.0, 0.0681], ["C", 0.3333, 0.3333, 0.0681], ["C", 0.5, 0.6667, 0.0681], ["C", 0.5, 0.1667, 0.0681], ["C", 0.6667, 0.5, 0.0681], ["C", 0.8333, 0.8333, 0.0681], ["C", 0.6667, 1.0, 0.0681], ["C", 0.8333, 0.3333, 0.0681], ["C", 0.0, 0.6667, 0.0681], ["C", 0.0, 0.1667, 0.0681], ["Si", 0.1667, 0.5, 0.1092], ["Si", 0.3333, 0.8333, 0.1092], ["Si", 0.1667, 1.0, 0.1092], ["Si", 0.3333, 0.3333, 0.1092], ["Si", 0.5, 0.6667, 0.1092], ["Si", 0.5, 0.1667, 0.1092], ["Si", 0.6667, 0.5, 0.1092], ["Si", 0.8333, 0.8333, 0.1092], ["Si", 0.6667, 1.0, 0.1092], ["Si", 0.8333, 0.3333, 0.1092], ["Si", 0.0, 0.6667, 0.1092], ["Si", 0.0, 0.1667, 0.1092], ["C", 0.1667, 0.6667, 0.1228], ["C", 0.3333, 0.0, 0.1228], ["C", 0.1667, 0.1667, 0.1228], ["C", 0.3333, 0.5, 0.1228], ["C", 0.5, 0.8333, 0.1228], ["C", 0.5, 0.3333, 0.1228], ["C", 0.6667, 0.6667, 0.1228], ["C", 0.8333, 0.0, 0.1228], ["C", 0.6667, 0.1667, 0.1228], ["C", 0.8333, 0.5, 0.1228], ["C", 0.0, 0.8333, 0.1228], ["C", 0.0, 0.3333, 0.1228], ["Si", 0.1667, 0.6667, 0.1638], ["Si", 0.3333, 0.0, 0.1638], ["Si", 0.1667, 0.1667, 0.1638], ["Si", 0.3333, 0.5, 0.1638], ["Si", 0.5, 0.8333, 0.1638], ["Si", 0.5, 0.3333, 0.1638], ["Si", 0.6667, 0.6667, 0.1638], ["Si", 0.8333, 0.0, 0.1638], ["Si", 0.6667, 0.1667, 0.1638], ["Si", 0.8333, 0.5, 0.1638], ["Si", 0.0, 0.8333, 0.1638], ["Si", 0.0, 0.3333, 0.1638], ["C", 1.0, 0.5, 0.1773], ["C", 0.1667, 0.8333, 0.1773], ["C", 0.0, 0.0, 0.1773], ["C", 0.1667, 0.3333, 0.1773], ["C", 0.3333, 0.6667, 0.1773], ["C", 0.3333, 0.1667, 0.1773], ["C", 0.5, 0.5, 0.1773], ["C", 0.6667, 0.8333, 0.1773], ["C", 0.5, 1.0, 0.1773], ["C", 0.6667, 0.3333, 0.1773], ["C", 0.8333, 0.6667, 0.1773], ["C", 0.8333, 0.1667, 0.1773], ["Si", 1.0, 0.5, 0.2183], ["Si", 0.1667, 0.8333, 0.2183], ["Si", 0.0, 0.0, 0.2183], ["Si", 0.1667, 0.3333, 0.2183], ["Si", 0.3333, 0.6667, 0.2183], ["Si", 0.3333, 0.1667, 0.2183], ["Si", 0.5, 0.5, 0.2183], ["Si", 0.6667, 0.8333, 0.2183], ["Si", 0.5, 1.0, 0.2183], ["Si", 0.6667, 0.3333, 0.2183], ["Si", 0.8333, 0.6667, 0.2183], ["Si", 0.8333, 0.1667, 0.2183], ["C", 0.1667, 0.6667, 0.232], ["C", 0.3333, 0.0, 0.232], ["C", 0.1667, 0.1667, 0.232], ["C", 0.3333, 0.5, 0.232], ["C", 0.5, 0.8333, 0.232], ["C", 0.5, 0.3333, 0.232], ["C", 0.6667, 0.6667, 0.232], ["C", 0.8333, 0.0, 0.232], ["C", 0.6667, 0.1667, 0.232], ["C", 0.8333, 0.5, 0.232], ["C", 0.0, 0.8333, 0.232], ["C", 0.0, 0.3333, 0.232], ["H", 0.1667, 0.6667, 0.2552], ["H", 0.3333, 0.0, 0.2552], ["H", 0.1667, 0.1667, 0.2552], ["H", 0.3333, 0.5, 0.2552], ["H", 0.5, 0.8333, 0.2552], ["H", 0.5, 0.3333, 0.2552], ["H", 0.6667, 0.6667, 0.2552], ["H", 0.8333, 0.0, 0.2552], ["H", 0.6667, 0.1667, 0.2552], ["H", 0.8333, 0.5, 0.2552], ["H", 0.0, 0.8333, 0.2552], ["H", 0.0, 0.3333, 0.2552], ["O", 0.6247, 0.683, 0.7347], ["N", 0.4504, 0.2307, 0.9095], ["Ca", 0.2875, 0.0382, 0.7193], ["Ca", 0.2933, 0.4467, 0.717], ["O", 0.7621, 0.1872, 0.6921], ["Ca", 0.3358, 0.8033, 0.8754], ["O", 0.4869, 0.5013, 0.9643], ["Hf", 0.9565, 0.294, 0.7143], ["O", 0.3435, 0.2647, 0.7898], ["O", 0.5643, 0.0299, 0.8908], ["O", 0.9645, 0.4074, 0.7978], ["Hf", 0.8066, 0.8127, 0.7599], ["N", 0.0055, 0.4814, 0.6968], ["O", 0.8474, 0.1936, 0.6294], ["O", 0.4638, 0.1738, 0.6873], ["O", 0.8414, 0.1661, 0.9627], ["O", 0.9947, 0.0056, 0.6307], ["O", 0.4991, 0.7967, 0.6841], ["O", 0.509, 0.0015, 0.9645], ["Hf", 0.1442, 0.1479, 0.7642], ["O", 0.6428, 0.8264, 0.7838], ["N", 0.1693, 0.177, 0.9143], ["O", 0.1903, 0.3372, 0.9642], ["O", 0.2439, 0.662, 0.7333], ["O", 0.3736, 0.5748, 0.7669], ["Ca", 0.6842, 0.0161, 0.6581], ["O", 0.858, 0.0954, 0.8982], ["Ca", 0.4331, 0.1065, 0.7865], ["Ca", 0.5105, 0.4722, 0.7683], ["Hf", 0.9706, 0.6936, 0.8745], ["O", 0.9879, 0.9942, 0.9654], ["O", 0.7535, 0.6098, 0.7812], ["O", 0.8491, 0.6344, 0.6291], ["Ca", 0.3226, 0.8311, 0.6598], ["O", 0.8917, 0.7184, 0.7258], ["O", 0.8126, 0.2888, 0.7457], ["O", 0.5093, 0.8264, 0.8438], ["Hf", 0.1334, 0.1963, 0.6492], ["Hf", 0.3047, 0.347, 0.8248], ["O", 0.623, 0.8074, 0.9069], ["O", 0.0184, 0.6136, 0.7642], ["Hf", 0.6997, 0.5879, 0.7073], ["Hf", 0.5552, 0.4097, 0.8861], ["O", 0.088, 0.2404, 0.688], ["Ca", 0.7991, 0.9624, 0.9393], ["Ca", 0.114, 0.9466, 0.9359], ["O", 0.309, 0.65, 0.9119], ["N", 0.4199, 0.301, 0.8525], ["Ca", 0.8595, 0.4004, 0.6548], ["Hf", 0.9772, 0.0245, 0.837], ["Ca", 0.0198, 0.2694, 0.9297], ["Hf", 0.8395, 0.5342, 0.9374], ["Hf", 0.1662, 0.5384, 0.775], ["Hf", 0.697, 0.9624, 0.8737], ["Hf", 0.7406, 0.6887, 0.8226], ["Hf", 0.5373, 0.6711, 0.6577], ["Ca", 0.0283, 0.4033, 0.8437], ["O", 0.0707, 0.1777, 0.8027], ["Hf", 0.6325, 0.2376, 0.7167], ["N", 0.3164, 0.1951, 0.6348], ["Ca", 0.9748, 0.8103, 0.6591], ["O", 0.1558, 0.3578, 0.627], ["O", 0.6298, 0.7993, 0.966], ["O", 0.701, 0.4234, 0.6837], ["O", 0.4964, 0.0628, 0.7399], ["O", 0.1394, 0.2246, 0.8546], ["O", 0.1764, 0.8334, 0.9683], ["O", 0.1031, 0.6343, 0.8591], ["O", 0.3341, 0.6672, 0.9663], ["O", 0.011, 0.5155, 0.9615], ["O", 0.0993, 0.3504, 0.749], ["Ca", 0.4823, 0.8025, 0.7373], ["O", 0.2897, 0.2478, 0.733], ["O", 0.5024, 0.9952, 0.6307], ["O", 0.4546, 0.4888, 0.91], ["O", 0.3587, 0.6673, 0.631], ["O", 0.6619, 0.2635, 0.7957], ["O", 0.6857, 0.3481, 0.9614], ["O", 0.477, 0.4825, 0.6844], ["O", 0.9118, 0.8699, 0.8018], ["O", 0.2955, 0.7578, 0.7936], ["O", 0.79, 0.836, 0.8543], ["O", 0.1844, 0.9843, 0.7672], ["Hf", 0.4486, 0.7108, 0.8082], ["O", 0.652, 0.4119, 0.7398], ["Hf", 0.5091, 0.3327, 0.6582], ["Hf", 0.3409, 0.3039, 0.939], ["N", 0.026, 0.6984, 0.9173], ["O", 0.1565, 0.8316, 0.6932], ["O", 0.8262, 0.6701, 0.9641], ["O", 0.9257, 0.0232, 0.7496], ["O", 0.6482, 0.3235, 0.6288], ["Hf", 0.4821, 0.6621, 0.9346], ["Ca", 0.8345, 0.1569, 0.7897], ["Ca", 0.0891, 0.7874, 0.8026], ["O", 0.8613, 0.6123, 0.834], ["O", 0.6662, 0.831, 0.629], ["O", 0.3315, 0.148, 0.9651], ["O", 0.5179, 0.5601, 0.8185], ["N", 0.0976, 0.9338, 0.86], ["N", 0.7713, 0.514, 0.8946], ["Hf", 0.1937, 0.7046, 0.9389], ["O", 0.5114, 0.5025, 0.629], ["Hf", 0.0674, 0.6624, 0.7202], ["O", 0.7345, 0.7267, 0.6753], ["Hf", 0.4945, 0.0792, 0.9261], ["Hf", 0.2479, 0.1399, 0.8782], ["Hf", 0.8038, 0.4346, 0.776], ["O", 0.2448, 0.5068, 0.8182], ["O", 0.3055, 0.9123, 0.9172], ["O", 0.8288, 0.0928, 0.8378], ["O", 0.1576, 0.8264, 0.6303]]}, "definitions": "The barrier for holes is the channel's valence edge less the insulator's, and that for electrons is the insulator's conduction edge less the channel's. By our own rule, the glass's valence edge passes over one filled level for every 20 anions, which in oxides usually puts it 0.2 to 0.7 eV under the highest, and with nitrogen can put it further. Its conduction edge passes over up to as many empty levels that are spread over fewer than ten atoms.", "run_times": ["r²SCAN and HSE06 on the channel's crystal (8 atoms): 8 s on 16 vCPUs (Intel Xeon).", "melt, quench and vibrations of the glass with PET-MAD, 6 runs (101 atoms): 1,464 to 1,918 s each on 4 vCPUs (AMD EPYC).", "r²SCAN relaxation of the glass in the DFT code, 6 runs (101 atoms): 268 to 666 s each on 16 vCPUs (Intel Xeon).", "levels of the glass in the DFT code, once with HSE06 and twice with dielectric-dependent PBE0, 6 runs (101 atoms): 669 to 1,122 s each on 16 vCPUs (Intel Xeon).", "melt and quench of the insulator on the channel with PET-MAD, 10 runs (280 atoms): 559 to 4,342 s each on 16 vCPUs (AMD EPYC, Intel Xeon).", "r²SCAN relaxation of the stack in the DFT code, 10 runs (376 atoms): 267 to 807 s each on 16 vCPUs (Intel Xeon)."]}